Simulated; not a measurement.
{"title": "V dissolved in WC", "series": ["Guests in WC, between the sites", "Guests in WC, on the W site", "V in conducting carbides, between the sites", "V in conducting carbides, on a metal's site"], "method": "Plane-wave PAW DFT in our DFT code, in a neutral periodic cell of the ideal crystal, of fixed size, at 0 K, with no zero-point energy or spin–orbit coupling. The learned potential PET-OMat-S 1.0 proposed starting structures, and gives none of the values. r²SCAN relaxed them with quicker settings: a 2×2×2 k-mesh, a smearing of 0.2 eV, coarser grids, larger cores for a host's late metals, and plane waves that fade out around 390 eV. r²SCAN's energies are single points at those structures, on a 6×6×6 mesh (interpolated from a coarser one) with that cutoff at 390 eV and a search for lower electronic and magnetic states, and are extrapolated from a smearing of 0.1 eV to none. PBEsol, RPBE and optB86b-vdW gave single points on the coarse mesh, with spin only where r²SCAN has moments and with those structures stretched to each one's own lattice, and take r²SCAN's correction for the mesh.", "definitions": "A solution energy is that of putting one guest atom in the crystal, and is positive where that costs energy. The guest comes from body-centred cubic V. A removed host atom goes to a reservoir at either of two limits. Each is where the host meets that pure element (body-centred cubic W; diamond) or, if that comes first, where the other element's vacancies cost nothing. Each method has its own limits, which are named as in r²SCAN. These are outer bounds, which ignore antisites, the host's other compounds and any that the guest would form. A relaxation volume is by how much the defect would swell the crystal at a fixed shape (which the bulk modulus also assumes), from the cell's pressure. The strain energy is roughly what that swelling would take off the solution energy, and hasn't been taken off. A route's highest saddle includes the making of any vacancy, and so is its activation energy in equilibrium, along its easiest direction. Routes and sites that aren't listed aren't compared, and may be lower.", "known_errors": "These solution energies haven't been checked against measurements. Interstitials' barriers in compounds haven't been checked against measurements. In compounds, activation energies were on average 51% off the measured ones, and 9 of 10 were too high. That misses our mark for the values. In tests, a final mesh 1.6 times as dense moved 9 solution energies by 0.03 eV on average (0.9% of their size, and 0.06 eV at most). Cells of twice the size moved 15 solution energies by 0.05 eV on average (1.4% of their size, and 0.19 eV at most). VASP in our DFT code's place moved 9 solution energies by 0.01 eV on average (0.3% of their size, and 0.03 eV at most).", "host": {"name": "WC", "structure": "WC type", "space_group": "P-6m2 (187)", "r²SCAN lattice constants, Å": [2.913, 2.913, 2.836], "r²SCAN bulk modulus, GPa": 404, "supercell": "128 sites, at least 11.34 Å from their images", "formation energy, eV per atom": {"r²SCAN": -0.23, "PBEsol": -0.25, "RPBE": -0.2, "optB86b-vdW": -0.25}, "r²SCAN mean Bader charges, e": {"W": 1.49, "C": -1.49}, "r²SCAN chemical potentials, in eV from the pure elements'": {"W-rich": {"W": 0.0, "C": -0.46}, "C-rich": {"W": -0.46, "C": 0.0}}}, "sites": {"on the W site": {"solution energy, eV": {"against pure W": {"r²SCAN": 0.07, "PBEsol": 0.13, "RPBE": 0.1, "optB86b-vdW": 0.09}, "W-rich": {"r²SCAN": 0.07, "PBEsol": 0.13, "RPBE": 0.1, "optB86b-vdW": 0.09}, "C-rich": {"r²SCAN": -0.39, "PBEsol": -0.36, "RPBE": -0.31, "optB86b-vdW": -0.4}}, "agreement": "r²SCAN, PBEsol, RPBE and optB86b-vdW put its value against pure W from 0.07 to 0.13 eV, a spread of 86% of r²SCAN's value.", "in r²SCAN": {"guest's nearest atoms' distances, Å": {"C": [2.19, 2.19, 2.19, 2.19, 2.19, 2.19], "W": [2.81, 2.81]}, "guest's Bader charge, e": 1.45, "guest's Bader volume, Å³": 8.2, "guest's moment, μB": 0.0, "relaxation volume, Å³": -2.2, "those distances in the perfect crystal, Å": {"C": [2.2, 2.2, 2.2, 2.2, 2.2, 2.2], "W": [2.84, 2.84]}, "guest's distance from the site, Å": 0.0, "largest move of a host atom, Å": 0.03, "strain energy of the fixed cell, eV": 0.0, "atoms around the guest (x y z from it, Å)": "C 1.45 -0.84 1.41; C 1.45 -0.84 -1.41; C -1.45 -0.84 1.41; C -1.45 -0.84 -1.41; C 0.00 1.67 -1.41; C 0.00 1.67 1.41; W 0.00 0.00 -2.81; W 0.00 0.00 2.81; W -1.45 -2.51 0.00; W -2.90 0.00 0.00; W 2.90 0.00 0.00; W 1.45 -2.51 0.00; W -1.45 2.51 0.00; W 1.45 2.51 0.00"}}, "added, as an interstitial": {"solution energy, eV": {"r²SCAN": 8.46, "PBEsol": 8.19, "RPBE": 8.22, "optB86b-vdW": 8.21}, "agreement": "r²SCAN, PBEsol, RPBE and optB86b-vdW put it from 8.19 to 8.46 eV, a spread of 3% of r²SCAN's value.", "in r²SCAN": {"form": "The guest lies off the sites, 0.93 Å from the nearest. Empty or shared site: C (0.9 Å from the guest). An atom of C (2.0 Å from the guest) lies off the sites, 1.58 Å from an atom of C.", "guest's nearest atoms' distances, Å": {"C": [2.03, 2.16, 2.17], "W": [2.27, 2.27, 2.29, 2.29]}, "guest's Bader charge, e": 0.67, "guest's Bader volume, Å³": 8.4, "guest's moment, μB": 0.0, "relaxation volume, Å³": 14.8, "atoms around the guest (x y z from it, Å)": "C 1.42 -1.45 0.00; C 1.45 1.60 0.00; C -1.50 1.57 0.00; W -1.66 -0.08 1.55; W -1.66 -0.08 -1.55; W 1.63 -0.01 1.61; W 1.63 -0.01 -1.61; W -0.03 2.44 1.42; W -0.03 2.44 -1.42; W -0.03 -2.56 1.43; W -0.03 -2.56 -1.43; C -0.03 -0.92 2.87; C -0.03 -0.92 -2.87; C 2.93 -0.97 0.00; C -3.00 -0.92 0.00", "strain energy of the fixed cell, eV": 0.21}}}, "compared": {"W-rich": {"lowest of these sites": {"r²SCAN": "W site", "PBEsol": "W site", "RPBE": "W site", "optB86b-vdW": "W site"}, "each route's highest saddle over the guest on its lowest site, eV": {"as an interstitial": {"r²SCAN": 10.74, "PBEsol": 10.26, "RPBE": 10.32, "optB86b-vdW": 10.32}, "by W vacancies": {"r²SCAN": 10.01, "PBEsol": 10.42, "RPBE": 9.49, "optB86b-vdW": 10.11}}, "lowest of these routes": {"r²SCAN": "by W vacancies", "PBEsol": "as an interstitial", "RPBE": "by W vacancies", "optB86b-vdW": "by W vacancies"}}, "C-rich": {"lowest of these sites": {"r²SCAN": "W site", "PBEsol": "W site", "RPBE": "W site", "optB86b-vdW": "W site"}, "each route's highest saddle over the guest on its lowest site, eV": {"as an interstitial": {"r²SCAN": 11.21, "PBEsol": 10.75, "RPBE": 10.73, "optB86b-vdW": 10.81}, "by W vacancies": {"r²SCAN": 9.55, "PBEsol": 9.93, "RPBE": 9.08, "optB86b-vdW": 9.62}}, "lowest of these routes": {"r²SCAN": "by W vacancies", "PBEsol": "by W vacancies", "RPBE": "by W vacancies", "optB86b-vdW": "by W vacancies"}}}, "run_times": ["r²SCAN relaxation of the perfect supercell, in our DFT code (128 atoms): 47 s on 16 vCPUs (AMD EPYC).", "r²SCAN single points at the full cutoff, on the fine mesh with a search for lower electronic states, and on the coarse mesh, in our DFT code (128 atoms): 577 s on 16 vCPUs (AMD EPYC).", "single points in PBEsol, RPBE, optB86b-vdW, in our DFT code (128 atoms): 96 s on 8 vCPUs (AMD EPYC).", "relaxations of a reference crystal or molecule in each functional, in our DFT code, 8 runs (1 to 8 atoms): 4 to 17 s each on 8 vCPUs (AMD EPYC).", "a search for single sites' forms with the learned potential PET-OMat-S 1.0, which only proposes structures (128 atoms): 50 s on 4 vCPUs (AMD EPYC).", "r²SCAN relaxations of one site, in our DFT code (128 atoms): 159 s on 8 vCPUs (AMD EPYC 9755).", "r²SCAN single points at the full cutoff, on the fine mesh with a search for lower electronic states, and on the coarse mesh, in our DFT code, 4 runs (128 to 129 atoms): 26 to 51 s each on one H100.", "single points in PBEsol, RPBE, optB86b-vdW, in our DFT code, 2 runs (128 to 129 atoms): 15 to 18 s each on one H100.", "a search for forms and paths with the learned potential PET-OMat-S 1.0, which only proposes structures (129 atoms): 1,121 s on 8 vCPUs (AMD EPYC).", "a stretch of the search for the lowest path, which is many r²SCAN relaxations and elastic bands, in our DFT code (129 atoms): 760 s on one H100."]}